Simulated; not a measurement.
{"formula": "Nb2Ga3Al4", "space_group": "C2/m", "property": "Bader charges", "method": {"name": "r²SCAN, with Bader's analysis of the density", "program": "our DFT code", "known_error": "In our tests on over 100 crystals, our DFT code's and VASP's mean charges of an element differed by 0.01 e in the median, and by about 0.3 e at most, in perchlorates, where our DFT code's match a calculation with all the electrons."}, "notes": ["Sites are numbered by element in the order of the structure's list, and are given only where an element's atoms differ by 0.05 e or more.", "A Bader charge is not an oxidation state: in a salt it's usually smaller, and in an alloy it also counts how the atoms share the space.", "Our own script averages the atoms' charges, and gives any maximum of the density on a bond between two like atoms of a non-metal or metalloid to those atoms.", "Electrons between the atoms, as in an electride, count as an atom's unless the density has a maximum there."], "values": {"mean_charges_e": {"Nb": 0.14, "Ga": -0.54, "Al": 0.34}, "charges_of_unlike_sites_e": {"Ga1": -0.64, "Ga2": -0.49, "Al1": 0.39, "Al2": 0.28}, "mean_basin_volumes_Å3": {"Nb": 18.1, "Ga": 17.4, "Al": 13.9}}, "structure": {"cell": {"a": 9.447, "b": 3.755, "c": 8.661, "beta": 110.51}, "sites": [["Nb", "4i", 0.3533, 0, 0.7843], ["Ga", "2a", 0, 0, 0], ["Ga", "4i", 0.3203, 0, 0.4476], ["Al", "4i", 0.0195, 0, 0.6728], ["Al", "4i", 0.3229, 0, 0.111]], "relaxed_in": "r²SCAN", "starting_structure": "a calculated one from the Alexandria database"}, "ground_state": {"method": "r²SCAN", "program": "our DFT code", "energy_above_hull_meV_per_atom": 104, "magnetic_order": "none"}, "run_times": {"this_property": ["Our DFT code, r²SCAN single point with Bader charges (9 atoms, 675 k-points): 17 s on 16 vCPUs (Intel Xeon)."]}}